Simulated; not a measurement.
{"step": "NH3* → NH2* + H*", "covered_by": "hfac*, 2 in the cell, or 1.3 a nm²", "abbreviations": {"hfac": "hexafluoroacetylacetonate, C5HO2F6"}, "face": "Rh(111)", "about": "Part of a network of reactions for the thermal atomic layer deposition of Rh on itself. The slab was cut from the crystal at rev-vdW-DF2's lattice (a = 3.811 Å), and is 6.6 Å thick, with its lowest 50% of atoms held. In rev-vdW-DF2's tests of this slab with Cl, CO and an adatom, a finer k-mesh than the energies' moved an energy of adsorption by up to 0.01 eV (0.6%), a wider cell (where the site was the same) by 0.04 eV (2.1%), and more held layers by 0.06 eV (3.0%), where the percentages are of those energies' mean size. The clean slab has no moment in rev-vdW-DF2, but r²SCAN+rVV10 has a magnetic state that is 3 meV an atom lower, which isn't used.", "method": "Plane-wave PAW DFT in our DFT code. rev-vdW-DF2 made the structures and vibrations, from starts that learned potentials proposed, and r²SCAN+rVV10, optB88-vdW and RPBE are single points on those structures. optB88-vdW is close kin to rev-vdW-DF2, so their agreement shows little. RPBE has no dispersion, so it binds large fragments too weakly, to the slab and to each other. A star marks what is adsorbed. Energies are electronic, with no zero-point energy unless they say so. PET-MAD ran with D3 dispersion. The slab is Rh100, with its lowest 50 atoms held, in a cell of 1.57 nm² by 25 Å, with a dipole correction. Its k-mesh is 2×2 shifted for structures and 3×3 for energies, which are extrapolated from a Gaussian smearing of 0.2 eV. Each energy had a search for lower electronic states. rev-vdW-DF2's also tested for a magnet, and the other methods have spin only where it found one. In a bond or a structure the slab's atoms are marked (s) and the layer's (l), and z is from the slab's highest atom under the layer alone. Atoms count as bonded within 1.22 times the sum of their covalent radii plus 0.1 Å, and hollows of different stacking aren't told apart. Wavenumbers are with the slab held still, so by the reduced mass the stretch of a bond to one of its atoms is too low, by up to about half where that atom is much the lighter. The layer is held still too, so the stretch of a heavy atom's bond to one of its light atoms can be several times too low. The layer's copies are spectators, and whatever the equation names is added to them. Every structure has that same count, which stay whole on the slab but are arranged anew, and its energy is taken against the layer alone, as its own search arranged it, which needn't be the lowest way. What is added can squeeze the spectators into the rest of a small cell, which can cost more than on a wide face at this coverage. Only a metal atom that is added, bare or in a complex, may bond to spectators, and not if one of its ligands is their like. Any other bond to one counts as another species, and so as another step. Whether such a layer would form, or last at a process's temperature, isn't tested here. Each reactant and product is at its lowest found, in a cell of its own with the whole layer.", "the_layer_alone_in_rev-vdW-DF2": {"copies_by_their_bonds": {"C to 1 Rh (×3); O to 1 Rh; O to 2 Rh": 2}}, "search": "The learned potential PET-MAD began 18 scans and 40 guesses with the bonds half made, tried tops in 112 further arrangements of the spectators, and refined the lowest. DFT tried 3 of its lowest paths, and a lower one may exist. Moves between sites, of the spectators too, are taken to be faster than the step.", "known_errors": ["Against 15 barriers of small molecules on Ru, Rh, Ir and NiAl, derived from measurements (three are those of functionals that match molecular beams, one of them RPBE), the mean absolute error was 0.41 eV (46% of the mean size) in rev-vdW-DF2, 0.50 (55%) in r²SCAN+rVV10, 0.35 (39%) in optB88-vdW and 0.16 (18%) in RPBE. On average rev-vdW-DF2 put the 7 from the gas 0.56 eV (77%) too low, the 5 splittings on the surface 0.29 eV (31%) too low and the 3 recombinations 0.28 eV (22%) too high. In rev-vdW-DF2, 29 differences between them of over 0.2 eV (0.87 on average) were 58% off, and 86% had the right sign. So rev-vdW-DF2 missed our pass mark (0.2 eV and 25%, with differences under 50% off and 85% right in sign). RPBE met it. Trends between faces are barely tested. No measured case had a halogen, a precursor or a large ligand, or was on Mo or a silicide.", "That check is of clean faces. Among spectators only two values were checked, water's binding among O on Ru and CO's barrier to burning among O on Rh (with 0.44 of a layer, against the measured 0.5), and the mean absolute error was 0.18 eV (20% of the mean size) in rev-vdW-DF2, 0.33 (37%) in r²SCAN+rVV10, 0.18 (21%) in optB88-vdW and 0.27 (30%) in RPBE. These are too few for a pass.", "A lower arrangement may exist. A fragment that is no step's reactant has seldom had such a start.", "Of 161 random states and tops on covered faces, a search twice as long from another seed found one lower by over 0.1 eV for 29 (18%), by 1.12 eV at most, and only a higher one for 25. It found one for 1 of the 2 that had none.", "In 14 random cases with no spin in the narrower cells, VASP's r²SCAN+rVV10 gave the saddles' heights over their two ends within 0.008 eV of this program's on average (1.0% of their mean size), and 0.04 eV at worst."], "outcome": "The top is a saddle that was converged on DFT's forces, with a negative curvature along its mode. DFT relaxations from its two sides gave the structures before and after it. Those could stop at 0.05 eV/Å, so either may be a shelf and no true minimum.", "top_above_the_reactants_eV": {"covered": {"rev-vdW-DF2": 1.74, "r²SCAN+rVV10": 1.78, "optB88-vdW": 1.8, "RPBE": 1.72, "range": "0.08 eV, 5% of their mean size (0.06 eV without RPBE)"}, "clean": {"rev-vdW-DF2": 1.37, "r²SCAN+rVV10": 1.38, "optB88-vdW": 1.42, "RPBE": 1.52}}, "top_above_the_free_molecule_eV": {"covered": {"rev-vdW-DF2": 0.08, "r²SCAN+rVV10": -0.02, "optB88-vdW": 0.12, "RPBE": 0.72, "range": "0.74 eV, 315% of their mean size (0.14 eV without RPBE)", "signs": "too near zero to tell"}, "clean": {"rev-vdW-DF2": 0.23, "r²SCAN+rVV10": 0.12, "optB88-vdW": 0.29, "RPBE": 0.93}}, "top_above_the_products_eV": {"covered": {"rev-vdW-DF2": 1.29, "r²SCAN+rVV10": 1.39, "optB88-vdW": 1.28, "RPBE": 1.1, "range": "0.29 eV, 23% of their mean size (0.11 eV without RPBE)"}, "clean": {"rev-vdW-DF2": 1.23, "r²SCAN+rVV10": 1.33, "optB88-vdW": 1.24, "RPBE": 1.22}}, "reaction_energy_eV": {"covered": {"rev-vdW-DF2": 0.44, "r²SCAN+rVV10": 0.39, "optB88-vdW": 0.52, "RPBE": 0.61, "range": "0.22 eV, 45% of their mean size (0.13 eV without RPBE)", "signs": "agree"}, "clean": {"rev-vdW-DF2": 0.13, "r²SCAN+rVV10": 0.05, "optB88-vdW": 0.19, "RPBE": 0.29}}, "rise_of_the_top_from_the_clean_face_eV": {"rev-vdW-DF2": -0.15, "r²SCAN+rVV10": -0.14, "optB88-vdW": -0.17, "RPBE": -0.21, "range": "0.07 eV, 42% of their mean size (0.03 eV without RPBE)", "signs": "agree"}, "rates": {"about": "By transition-state theory, at kT/h over the highest in free energy of the top and the two sides, with no tunnelling, diffusion or count of equivalent paths. Where two fragments meet, a constant is per site, and is to be multiplied by both coverages. The adsorbate's atoms vibrate harmonically on a rigid slab, with imaginary modes and those under 50 cm⁻¹ raised to that, which understates the entropy of what is loosely bound. They leave out the layer's own vibrations and the entropy of its arrangements.", "°C": [200, 300, 400], "forward": {"rev-vdW-DF2_zero_point_change_to_the_top_eV": -0.19, "rev-vdW-DF2_prefactor_over_the_top_at_300_°C_per_s": "6.7e+12", "log10_rate_constant_per_s": {"rev-vdW-DF2": [-3.7, -0.7, 1.3], "r²SCAN+rVV10": [-4.1, -1.1, 1.0], "optB88-vdW": [-4.3, -1.3, 0.9], "RPBE": [-3.5, -0.6, 1.5], "range": [0.8, 0.7, 0.6], "range_without_RPBE": [0.6, 0.6, 0.4]}}, "backward": {"rev-vdW-DF2_zero_point_change_to_the_top_eV": -0.02, "rev-vdW-DF2_prefactor_over_the_top_at_300_°C_per_s": "2.2e+13", "log10_rate_constant_per_s": {"rev-vdW-DF2": [-0.3, 2.2, 3.9], "r²SCAN+rVV10": [-1.3, 1.3, 3.2], "optB88-vdW": [-0.2, 2.3, 4.0], "RPBE": [1.7, 3.8, 5.3], "range": [3.0, 2.5, 2.1], "range_without_RPBE": [1.1, 1.0, 0.8]}}, "from_the_gas": {"about": "Of an ideal gas that is trapped at every collision, and then either leaves or takes this step, on 15 sites a nm². It assumes a free way to where the path begins, which may be a ready hole in the layer, so the real chance may be orders of magnitude lower.", "collisions_per_site_and_s_at_10_Pa": [20000.0, 18000.0, 16000.0], "log10_chance_per_collision_if_the_way_in_is_free": {"rev-vdW-DF2": [-3.6, -3.5, -3.4], "r²SCAN+rVV10": [-2.6, -2.7, -2.7], "optB88-vdW": [-4.1, -3.9, -3.7], "RPBE": [-10.5, -9.2, -8.2], "range": [7.9, 6.5, 5.5], "range_without_RPBE": [1.5, 1.2, 1.0]}}}, "in_rev-vdW-DF2": {"apart": {"NH3*": "N to 1 Rh", "H*": "H to 3 Rh", "NH2*": "N to 2 Rh"}, "along_the_path": {"before": {"eV_against_the_top_on_the_structures_mesh": -1.68, "parting_N1–H3_Å": 1.02, "bonded": "N to 1 Rh"}, "top": {"eV_against_the_top_on_the_structures_mesh": 0.0, "parting_N1–H3_Å": 1.46, "bonded": "N to 2 Rh; H to 1 Rh"}, "after": {"eV_against_the_top_on_the_structures_mesh": -1.09, "parting_N1–H3_Å": 2.99, "bonded": "N to 2 Rh; H to 3 Rh"}}, "at_the_top": {"bonds_to_the_slab_Å": {"N1–Rh(s)": [2.14, 2.15], "H3–Rh(s)": [1.64]}, "own_bonds_Å": {"N1–H2": 1.03, "N1–H4": 1.03}, "bader_charge_e": 0.04, "bader_charges_e": {"N1": -0.94, "H2": 0.43, "H3": 0.15, "H4": 0.4}, "work_function_eV": {"the_layer_alone": 5.93, "with_it": 5.64}, "wavenumbers_cm-1": "1134i 198 255 293 456 645 924 958 1494 1789 3311 3403", "to_the_nearest_spectators_Å": ["H2–F(l) 2.11", "H4–F(l) 3.11"], "structure_Å": "N1 0.00 0.00 1.54; H2 -0.82 -0.24 2.12; H3 0.62 -1.32 1.57; H4 0.69 0.50 2.12; Rh(s) 0.64 -1.26 -0.07; Rh(s) -0.65 1.07 -0.20; F(l) -2.15 -1.77 2.67; F(l) 0.92 3.56 2.59"}}, "notes": ["Some of the clean face's values are from a cell of another width."], "doubts": ["The barrier to getting through the layer from the gas has no estimate here, and may be what limits this step."], "run_times": ["a search for a fragment's layers with the learned potential PET-MAD (184 atoms): 4,902 s on 16 vCPUs (AMD EPYC).", "anneals by molecular dynamics, and relaxations with a learned potential, and not DFT (128 atoms): 99 s on one shared H100.", "relaxations with a learned potential, and not DFT (128 atoms): 2 s on one shared H100.", "rev-vdW-DF2 relaxation of a slab in our DFT code, 4 runs (128 atoms): 282 to 428 s each on 16 vCPUs (AMD EPYC).", "rev-vdW-DF2 single point on a slab in our DFT code, with a search for lower electronic states, 4 runs (128 to 132 atoms): 104 to 2,424 s each on 16 vCPUs (AMD EPYC, Intel Xeon).", "a search for a fragment's poses with the learned potential PET-MAD (104 atoms): 98 s on 16 vCPUs (AMD EPYC).", "a search for a step's saddles with the learned potential PET-MAD, 2 runs (104 to 132 atoms): 1,232 to 1,757 s each on 16 vCPUs (AMD EPYC).", "a search for a fragment's poses among spectators with the learned potential PET-MAD (132 atoms): 302 s on 16 vCPUs (AMD EPYC).", "rev-vdW-DF2 search for a saddle and its ends in our DFT code, with the learned potential PET-MAD choosing the steps (132 atoms): 1,593 s on 16 vCPUs (AMD EPYC).", "r²SCAN+rVV10 single point on a slab in our DFT code, with a search for lower electronic states, 2 runs (128 to 132 atoms): 610 to 762 s each on 16 vCPUs (Intel Xeon).", "optB88-vdW single point on a slab in our DFT code, with a search for lower electronic states, 2 runs (128 to 132 atoms): 234 to 548 s each on 16 vCPUs (Intel Xeon).", "RPBE single point on a slab in our DFT code, with a search for lower electronic states, 2 runs (128 to 132 atoms): 91 to 235 s each on 16 vCPUs (AMD EPYC, Intel Xeon).", "rev-vdW-DF2 force constants of an adsorbate by finite differences in our DFT code (132 atoms): 959 s on 16 vCPUs (AMD EPYC)."]}